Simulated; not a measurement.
{"formula": "Cu2ZnSnS4", "space_group": "I-42m", "property": "point defect", "of": {"defect": "Zn vacancy"}, "method": {"name": "HSE06 supercell at one k-point, with the atoms held where r²SCAN left them after a search in PBEsol, and corrected for its size", "program": "VASP 6.6.1, with our DFT code for the band gap and the permittivities, and pydefect 0.10.1 for the correction", "known_error": "This sort of defect wasn't checked systematically, but donors' levels deeper than 0.1 eV were 0.3 eV from measured ones on average, and anion vacancies' 0.5 eV."}, "notes": ["Charges from +2 to −2 were calculated, in a supercell of 48 atoms whose images lie 10.1 Å apart. There, at one mean-value k-point, away from Γ, VASP relaxed 17 defect structures with PBEsol, and then, with r²SCAN, the best at each charge that the defect held. A relaxation stops, often at its first step in the second functional, once it is predicted to gain under 4 meV more in the first or 8 meV in the second, and that gain is counted. One that runs out of steps may have up to 50 meV left. The size correction (after Kumagai and Oba) uses a static permittivity of 10.5 to 11.2 by axis, from our DFT code's perturbation theory with r²SCAN. That functional gives this crystal a direct gap of only 0.33 eV, so the permittivity is a rough one, from a coarse k-mesh that avoids the points of high symmetry.", "VASP then ran HSE06 on four of the defect's structures and on the perfect cell, with the atoms held. Those are the states that were stable in r²SCAN or might become so, and the hybrid hasn't tested any other charge. The valence-band top is the perfect cell's highest level, moved by r²SCAN's step from its k-point to the true top, and the gap of 1.2 eV is HSE06's by our DFT code. These values leave out spin–orbit coupling, which hardly changes the ground state's gap.", "At a charge of 0 or above, the vacancy's holes can bond the anions around it in many ways. So further starting structures brought those anions together, or moved one towards the empty site. The most promising new structures, if any, were also relaxed in r²SCAN, and count where it finds them clearly lower. A still lower one isn't ruled out.", "The remaining notes are on the crystal's structure and ground state.", "r²SCAN puts Cu's and Ag's filled d levels too high, so such a compound's gap is typically 0.6 to 1.1 eV too narrow, and can close."], "caution": "Some of these results are doubtful; see the notes after them.", "values": {"host_band_gap_eV": 1.16, "further_charges_may_be_stable": true}, "structure": {"cell": {"a": 5.404, "c": 10.855}, "sites": [["Cu", "4d", 0, 0.5, 0.25], ["Zn", "2a", 0, 0, 0], ["Sn", "2b", 0, 0, 0.5], ["S", "8i", 0.2424, 0.2424, 0.1328]], "relaxed_in": "r²SCAN", "starting_structure": "a calculated one from the Materials Project"}, "ground_state": {"method": "r²SCAN", "program": "our DFT code", "energy_above_hull_meV_per_atom": 5, "magnetic_order": "none"}, "notes_on_the_results": {"notes": ["A carrier that is widely spread in r²SCAN isn't shown to be localised in the hybrid. In so small a cell its exchange with itself and the size correction then make its level too deep, so that isn't settled. In our tests such acceptors came out 0.15 to 0.35 eV deeper than measured.", "As the Fermi level rises through the gap, the defect's charge goes from 0 to −1, then −2. (0/−1) isn't settled: at a charge of 0, a further hole may well be held like the one before it, but this method can't show by how much. (−1/−2) isn't settled, and came out 0.55 eV above the valence-band top and 0.61 eV below the conduction-band bottom. It isn't known whether the defect can turn positive.", "Counting from the valence-band top, the study from r²SCAN's energies, in the same gap, has (0/−1) not settled; (−1/−2) at 0.26 eV.", "At a charge of −2, its 4 nearest S (at first 2.35 Å away) move about 0.05 Å inwards. At a charge of −1, with one unpaired electron and 72% of the atoms' spin on four Cu and four S, its 4 nearest S (at first 2.35 Å away) move about 0.05 Å inwards.", "These further numbers aren't settled. Another state at a charge of 0 isn't counted, since a carrier has a wide orbital, which in so small a cell gains too much by exchange with itself. If it is counted, then by HSE06's own states, at 0, −1 and −2, (0/−1) lies 0.02 eV inside the valence band. The energy of so spread a hole depends on the cell. At its one k-point, the perfect crystal's highest filled level lies 0.30 eV below the valence-band top, and the hole gains up to 0.14 eV by exchange with itself.", "The study in r²SCAN has these doubts, which the hybrid hasn't tested. With the Fermi level at the conduction-band bottom, Cu on Zn's site and a distant vacancy of Cu together cost 0.6 eV less, so there this vacancy may turn into such a pair.", "Another form of this crystal is 3 meV per atom lower, so this one may be unstable to a distortion that this supercell can't hold."]}, "run_times": {"this_property": ["Our DFT code, HSE06 single point with band energies (8 atoms, 5×5×5 k-mesh, bands at 1 k-point): 46 s on 16 vCPUs (AMD EPYC).", "Our DFT code, r²SCAN single point with band energies (8 atoms, 147 k-points, bands at 4 k-points): 7 s on 4 vCPUs (AMD EPYC).", "Our DFT code, r²SCAN DFPT permittivity and Born charges with their ground state (8 atoms, 75 k-points): 5.6 min on 4 vCPUs (AMD EPYC).", "Our DFT code, r²SCAN DFPT Γ-point phonons with their ground state (8 atoms, 75 k-points): 5.6 min on 16 vCPUs (AMD EPYC).", "pydefect, finite-size charge corrections, 18 runs: 2 to 3 s each on 4 vCPUs, summing to 37 s.", "Its runs, timed or not, include those on the perfect crystal, and the semilocal search for the defect's structures."]}}